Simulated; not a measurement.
{"formula": "YAu", "space_group": "Pm-3m", "property": "relaxed structure and ground state", "method": {"name": "rev-vdW-DF2", "program": "VASP 6.6.1", "in_general": "The crystal is relaxed with density functional theory in VASP, a plane-wave PAW code, using rev-vdW-DF2, a nonlocal van der Waals functional, with spin. DFT starts from a learned potential's guess (PET-MAD or PET-OMat) where that lies near the starting structure, and from the starting structure too where the guess goes far. A few collinear magnetic orders are tried wherever a moment survives, and the relaxation keeps the starting symmetry unless such an order lowers it. All this is at 0 K, for perfectly ordered crystals, without zero-point energy, spin–orbit coupling or a Hubbard U. VASP gives the energies, forces and stresses, and our own optimiser moves the atoms and the cell, with the stress corrected for the finite cutoff."}, "values": {"volume_Å3_per_atom": 22.87, "density_g_per_cm3": 10.38, "formation_energy_eV_per_atom": -0.913, "band_gap_eV": 0.0, "magnetic_order": "none"}, "structure": {"cell": {"a": 3.576}, "sites": [["Y", "1a", 0, 0, 0], ["Au", "1b", 0.5, 0.5, 0.5]], "relaxed_in": "rev-vdW-DF2", "starting_structure": "a measured one from the Crystallography Open Database", "before_relaxation": {"space_group": "Pm-3m", "cell": {"a": 3.559}, "sites": [["Y", "1a", 0, 0, 0], ["Au", "1b", 0.5, 0.5, 0.5]]}}, "measured": ["Measured at an unlisted temperature: a = 3.559 Å (Chao et al., Journal of Applied Physics, 1963; COD 1510318). The relaxed volume is 1.4% larger."], "notes_on_the_results": {"notes": ["Relaxed YAu: space group Pm-3m, 2 atoms in the primitive cell, 22.87 Å³ per atom, 10.38 g/cm³", "Neighbours: Y has 8 Au at 3.10 Å and 6 Y at 3.58 Å. Au has 8 Y at 3.10 Å and 6 Au at 3.58 Å.", "Formation energy: −0.913 eV per atom, from hcp Y (space group P6_3/mmc) and fcc Au (space group Fm-3m).", "Magnetism: no moments. No lower state came from starting with parallel or opposed spins.", "Band gap (rev-vdW-DF2): none, so it is a metal. The density of states at the Fermi level, averaged over about 0.1 eV, is 0.57 per eV per atom."]}, "run_times": {"this_calculation": ["VASP, rev-vdW-DF2 single point, 6 runs (light settings): from 12 s (2 atoms, 864 k-points) to 74 s (4 atoms, 432 k-points, spin-polarised) on 16 vCPUs, summing to 4.0 min.", "The learned potential PET-OMat, finite-difference Hessian to precondition DFT's relaxation, 2 runs (2 atoms): 7 to 8 s each on 4 vCPUs (Intel Xeon).", "VASP, rev-vdW-DF2 relaxation, 2 runs (2 atoms, 3 steps): 44 s (11×11×11 k-mesh) and 73 s (2,916 k-points) on 16 vCPUs.", "VASP, rev-vdW-DF2 single point with band energies (2 atoms, 11×11×11 k-mesh, bands at 118 k-points): 29 s on 16 vCPUs (Intel Xeon).", "Together these used 1.7 vCPU-hours."]}}